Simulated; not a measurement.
{"formula": "Y4RhAl", "space_group": "F-43m", "property": "surface energy and work function", "of": {"face": "(1 1 0)", "terminations": ["Y6Rh2Al2, with Al at 1.48 Å beneath it as cut", "Al, with 4 Y at 0.33 Å beneath it as cut"]}, "method": {"name": "r²SCAN on a slab", "program": "dft", "known_error": "In our r²SCAN tests, work functions were 0.2 eV too low on average and up to 0.7 (37 faces of 16 crystals), and five elements' mean surface energies within 21% of measurement; compounds' are untested."}, "notes": ["The surface stress is rough: in our test on one face of a metal, it went from 0.8 to 1.9 N/m with the mesh and the thickness.", "The cut breaks 20.1 Y–Y (3.45 to 3.68 Å), 7.7 Y–Al (3.31 to 3.44 Å), 7.7 Y–Rh (2.80 to 3.45 Å) and 2.3 Al–Al (2.96 Å) bonds per nm², for the two new faces together.", "The slab's two sides differ, so its energy and stress are their means, and any pair of numbers is in the order of the terminations.", "The slab is bare and stoichiometric. A learned potential (PET-OMat) chose its cut and starting positions, from which r²SCAN relaxed it, with its middle held. A reconstruction may have been missed, and no other thickness was tried."], "values": {"mean_surface_energy_J_per_m2": 1.25, "work_function_eV": [3.14, 3.37], "mean_tensile_surface_stress_averaged_over_directions_N_per_m": 0.9, "outer_atoms_move_out_from_slab_middle_A": [{"Y": 0.03, "Rh": -0.3, "Al": -0.24}, {"Al": -0.35}]}, "structure": {"cell": {"a": 13.52}, "sites": [["Y", "16e", 0.1015, 0.1015, 0.1015], ["Y", "24f", 0.3126, 0, 0], ["Y", "24g", 0.5574, 0.25, 0.25], ["Rh", "16e", 0.8921, 0.8921, 0.8921], ["Al", "16e", 0.3275, 0.3275, 0.3275]], "relaxed_in": "r²SCAN", "starting_structure": "a calculated one from the Materials Cloud three-dimensional crystals database, as copied in the data set Massive Atomic Diversity", "slab": {"atoms": 72, "thickness_A": 14.3, "surface_cell": {"a": 9.56, "b": 13.52, "gamma": 90.0}}}, "ground_state": {"method": "r²SCAN", "program": "dft", "energy_above_hull_meV_per_atom": 0, "magnetic_order": "none"}, "notes_on_the_results": {"notes": ["Another cut of this face gives 1.27 J/m², as the mean of its two sides."]}, "run_times": {"this_property": ["The learned potential PET-OMat, first guess at the structure, which DFT may not use (24 atoms): 11 s on 4 vCPUs (Intel Xeon).", "The learned potential PET-OMat, screening and relaxations of candidate slabs, 4 runs: from 70 s (at most 112 atoms, 1 face) to 3.5 min (at most 112 atoms, 8 faces) on 16 vCPUs (AMD EPYC), summing to 8.1 min.", "r²SCAN relaxation in a fixed cell, 6 runs (cell with vacuum): from 37 s (48 atoms, 16 k-points, 5 steps) to 3.6 min (72 atoms, 12 k-points, 7 steps) on 16 vCPUs (AMD EPYC), summing to 11 min.", "r²SCAN single point, 9 runs: from 48 s (48 atoms, 36 k-points, cell with vacuum) to 3.4 min (72 atoms, 24 k-points, cell with vacuum) on 16 vCPUs (AMD EPYC), summing to 14 min.", "Together these used 9.0 vCPU-hours.", "These runs were for 6 cuts of its faces together."]}}